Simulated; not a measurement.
{"formula": "VW", "space_group": "Imma", "property": "Bader charges", "method": {"name": "r²SCAN, with Bader's analysis of the density", "program": "our DFT code", "known_error": "In our tests on over 100 crystals, our DFT code's and VASP's mean charges of an element differed by 0.01 e in the median, and by about 0.3 e at most, in perchlorates, where our DFT code's match a calculation with all the electrons."}, "notes": ["A Bader charge is not an oxidation state: in a salt it's usually smaller, and in an alloy it also counts how the atoms share the space.", "Our own script averages the atoms' charges, and gives any maximum of the density on a bond between two like atoms of a non-metal or metalloid to those atoms.", "Electrons between the atoms, as in an electride, count as an atom's unless the density has a maximum there.", "The values leave out spin–orbit coupling."], "structure": {"cell": {"a": 3.077, "b": 4.302, "c": 8.763}, "sites": [["V", "4e", 0, 0.25, 0.1244], ["W", "4e", 0, 0.25, 0.6247]], "relaxed_in": "r²SCAN", "starting_structure": "a calculated one from the Open Quantum Materials Database"}, "values": {"mean_charges_e": {"V": 0.68, "W": -0.68}, "mean_basin_volumes_Å3": {"V": 10.6, "W": 18.4}}, "ground_state": {"method": "r²SCAN", "program": "our DFT code", "energy_above_hull_meV_per_atom": 0, "magnetic_order": "none"}, "run_times": {"this_property": ["Our DFT code, r²SCAN single point with Bader charges (4 atoms, 3,888 k-points): 29 s on 4 vCPUs (AMD EPYC)."]}}